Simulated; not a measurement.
{"formula": "InUCl6", "space_group": "R-3", "property": "Bader charges", "method": {"name": "r²SCAN+U (U = 1 eV on uranium), with Bader's analysis of the density", "program": "our DFT code", "known_error": "In our tests on over 100 crystals, our DFT code's and VASP's mean charges of an element differed by 0.01 e in the median, and by about 0.3 e at most, in perchlorates, where our DFT code's match a calculation with all the electrons."}, "notes": ["A Bader charge is not an oxidation state: in a salt it's usually smaller, and in an alloy it also counts how the atoms share the space.", "Our own script averages the atoms' charges, and gives any maximum of the density on a bond between two like atoms of a non-metal or metalloid to those atoms.", "The values leave out spin–orbit coupling.", "The remaining notes are on the crystal's structure and ground state.", "The ground state's moments on uranium are the spins alone, without the orbital moments that spin–orbit coupling brings. The real moments on uranium, and their order, may be quite different, or they may vanish.", "In our tests on UO₂, CeO₂ and CeF₃, the gap in r²SCAN+U was about 1 to 3 eV too narrow (against the measured gaps in Chen and Kaltsoyannis, J. Phys. Chem. C 126, 11426, 2022; Lukens et al., Chemical Science, 2023; and Itoh et al., Journal of Luminescence, 2009).", "With spin–orbit coupling a gap in r²SCAN+U is usually too narrow, so it needn't be nearer the real one than the gap without.", "r²SCAN+U can choose the wrong magnetic order, or give one to a crystal that really has none."], "structure": {"cell": {"a": 6.851, "c": 19.299}, "sites": [["In", "3a", 0, 0, 0], ["U", "3b", 0, 0, 0.5], ["Cl", "18f", 0.0118, 0.3873, 0.0907]], "relaxed_in": "r²SCAN+U (U = 1 eV on uranium)", "starting_structure": "a calculated one from the Open Quantum Materials Database"}, "values": {"mean_charges_e": {"In": 0.89, "U": 2.53, "Cl": -0.57}, "mean_basin_volumes_Å3": {"In": 31.2, "U": 17.4, "Cl": 34.4}}, "ground_state": {"method": "r²SCAN+U", "program": "our DFT code", "energy_above_hull_meV_per_atom": 186, "magnetic_order": "antiferromagnetic"}, "notes_on_the_results": {"notes": ["The basins leave out 2% of the cell, where the density is under 0.001 electrons per bohr³."]}, "run_times": {"this_property": ["Our DFT code, r²SCAN+U single point with Bader charges (16 atoms, 100 k-points, spin-polarised): 59 s on 16 vCPUs (Intel Xeon)."]}}